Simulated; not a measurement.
{"material": "amorphous TiO₂", "defect": "Ti vacancy", "method": "These results are calculated by density functional theory, in the hybrid HSE06 unless a key names another functional. The film is modelled by 6 periodic cells, with no surface, which were chosen from 8 for a low energy and a wide gap. First the learned potential PET-MAD-S 1.6 quenched them from the melt at about 50 K/ps, with springs to keep hot anions from pairing. r²SCAN then aged each by keeping whichever of over 100 local disturbances lowered it, and r²SCAN+rVV10 relaxed it to zero stress. Plain r²SCAN then relaxed its atoms once more. Each site is a random Ti atom of a cell. The film only relaxes about the defect, and isn't melted or annealed with it. The search can move the defect by a bond or more, and to another place at each charge. Our plane-wave PAW DFT code relaxed each charge at fixed volume and spin, first in r²SCAN (500 eV) from distorted starts and from the neighbouring charges' structures, and then in HSE06 (450 eV) from the best of those, at Γ. Spin–orbit coupling and zero-point motion are left out. Charged cells have Kumagai and Oba's correction, and vertical levels that of Gake et al., both in our own code, with the film's dielectric constants from perturbation theory in r²SCAN, at Γ in one to three of its cells.", "known_error": "In our tests, mostly on vacancies, H and main-group guests in oxides and nitrides, a site's thermodynamic level in HSE06 moved by 0.05 eV in VASP at the same structures (root mean square), by 0.2 in a cell four times as large, and by 0.2 with 60% more starts, which moved a mean of six sites by 0.1. Most hardly moved, and a few by 1 eV or more. Those starts moved HSE06's vertical levels by 0.4 eV, and formation energies in both HSE06 and r²SCAN by 0.2, apart from two sites in Si₃N₄. Where we compared them, HSE06's gaps of such cells lay from about 1.5 eV under measured ones (SiO₂ and AlN) to about 1 over (Nb₂O₅), so whether a level near an edge is in a real film's gap isn't settled.", "check_against_measurements": "In HSE06, eleven vertical levels in amorphous oxides were 0.9 eV from measured absorption, photoemission and detrapping energies (root mean square), which misses our bar of 0.6, though an absorption also has the attraction that these leave out. The error in a change was 1.2 eV, against 2.1 for predicting none. HSE06's thermodynamic levels in two silicate glasses failed against redox potentials in melts: under 80% of pairs were in order, and changes were worse than predicting none. A melt compensates each charge and these cells don't, and the errors follow the defect's charge, by about 1 eV for each unit.", "definitions": "A level is the Fermi level at which two relaxed charges are equal in energy, whatever barrier lies between them. A vertical level keeps the atoms of its first charge, and has no attraction between electron and hole. Each method's edges are its own highest filled and lowest empty levels of the same cell with nothing added. They can be tail states, and they and the film's own traps can lie on the miscoordinated atoms that a fast quench leaves. U is the level at which a charge gains an electron less that at which it loses one. It is given only at sites where every carrier is on or beside the defect, so its mean needn't be the difference of the mean levels. A carrier counts as spread if under about half of it lies in a sphere of 15 atoms' volume. So small a cell can't hold a shallow, hydrogen-like state. A state with no unpaired electron is spin-restricted. Each method has its own state of each charge, which is the lowest that it found, except that one with a spread carrier has to be 0.7 eV lower to count, and one with a carrier trapped elsewhere 0.5 eV. Charges that weren't tried can be lower, as the film itself can trap further carriers. A bond is any contact within 0.45 Å of the covalent radii's sum that no third atom bridges at over 80°. Formation energies have the Fermi level at the method's own valence edge, and exchange atoms with ω-Ti. They leave out what the glass itself gained, where undoing the defect shows a gain.", "charges_tried": ["−2", "−3", "−4"], "sites": 6, "levels": [{"charges": "−2/−3", "above_valence_edge_in_hse06_ev": {"mean": 2.69, "standard_deviation": 0.33, "sites": 6}, "below_conduction_edge_in_hse06_ev": {"mean": 1.55, "standard_deviation": 0.34, "sites": 6}, "above_valence_edge_by_site_in_hse06_ev": [2.76, 2.55, 2.25, 3.24, 2.78, 2.57], "above_valence_edge_in_r2scan_ev": {"mean": 1.77, "standard_deviation": 0.3, "sites": 6}}, {"charges": "−3/−4", "above_valence_edge_in_hse06_ev": {"mean": 1.49, "standard_deviation": 0.33, "sites": 6}, "below_conduction_edge_in_hse06_ev": {"mean": 2.75, "standard_deviation": 0.33, "sites": 6}, "above_valence_edge_by_site_in_hse06_ev": [0.95, 1.85, 1.58, 1.76, 1.48, 1.32], "above_valence_edge_in_r2scan_ev": {"mean": 0.76, "standard_deviation": 0.31, "sites": 6}}, {"charges": "−2/−4", "above_valence_edge_in_hse06_ev": {"mean": 2.09, "standard_deviation": 0.24, "sites": 6}, "below_conduction_edge_in_hse06_ev": {"mean": 2.15, "standard_deviation": 0.25, "sites": 6}, "above_valence_edge_by_site_in_hse06_ev": [1.85, 2.2, 1.91, 2.5, 2.13, 1.94], "above_valence_edge_in_r2scan_ev": {"mean": 1.26, "standard_deviation": 0.23, "sites": 6}}], "vertical_levels": [{"from_charge": "−3", "to_charge": "−4", "above_valence_edge_in_hse06_ev": {"mean": 3.31, "standard_deviation": 0.42, "sites": 6}, "below_conduction_edge_in_hse06_ev": {"mean": 0.93, "standard_deviation": 0.41, "sites": 6}, "above_valence_edge_by_site_in_hse06_ev": [2.65, 3.58, 3.6, 3.75, 3.07, 3.19]}], "u_by_charge_in_hse06_ev": {"−3": {"mean": -1.2, "standard_deviation": 0.45, "sites": 6}}, "states_in_hse06": [{"charge": "−2", "sites_by_where_its_carriers_lie": {"on or beside the defect": 6}, "sites_where_it_is_the_lowest_of_the_charges_tried_somewhere_in_the_gap": 6, "sites_by_unpaired_electrons": {"0": 6}, "sites_with_a_new_bond_between_anions": {"O–O": 6}, "formation_energy_in_r2scan_ev": {"mean": 13.89, "standard_deviation": 0.63, "sites": 6}}, {"charge": "−3", "sites_by_where_its_carriers_lie": {"on or beside the defect": 6}, "sites_where_it_is_the_lowest_of_the_charges_tried_somewhere_in_the_gap": 0, "sites_by_unpaired_electrons": {"1": 6}, "sites_by_element_with_most_spin": {"O": 6}, "formation_energy_in_r2scan_ev": {"mean": 15.66, "standard_deviation": 0.5, "sites": 6}}, {"charge": "−4", "sites_where_it_is_the_lowest_of_the_charges_tried_somewhere_in_the_gap": 6, "sites_by_unpaired_electrons": {"0": 6}, "formation_energy_in_r2scan_ev": {"mean": 16.42, "standard_deviation": 0.72, "sites": 6}}], "film": {"cells": 6, "atoms_in_a_cell": {"O": 72, "Ti": 36}, "atoms_of_all_its_cells_by_number_of_bonds_in_r2scan": {"O": {"2": 92, "3": 292, "4": 48}, "Ti": {"4": 3, "5": 57, "6": 137, "7": 19}}, "density_in_r2scan_rvv10_g_per_cm3": 3.85, "static_dielectric_constant_in_r2scan": 33.0, "electronic_dielectric_constant_in_r2scan": 5.6, "gap_in_hse06_ev": 4.24, "gap_in_r2scan_ev": 2.98, "cells_found_to_trap_one_hole_stably_with_nothing_added_in_hse06": "6 of 6", "level_of_that_hole_above_valence_edge_in_hse06_ev": {"mean": 1.12, "standard_deviation": 0.08, "sites": 6}, "cells_found_to_trap_one_electron_stably_with_nothing_added_in_hse06": "6 of 6", "level_of_that_electron_above_valence_edge_in_hse06_ev": {"mean": 3.54, "standard_deviation": 0.08, "sites": 6}}, "run_times": ["a batch of r²SCAN relaxations in our DFT code, 100 runs (107 to 108 atoms): 12 to 512 s each on 16 vCPUs (AMD EPYC, Intel Xeon).", "a batch of HSE06 relaxations in our DFT code, 46 runs (107 to 108 atoms): 41 to 1,047 s each on 16 vCPUs (AMD EPYC).", "a batch of HSE06 single points in our DFT code, 6 runs (107 atoms): 34 to 149 s each on 16 vCPUs (AMD EPYC)."]}